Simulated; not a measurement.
{"formula": "Al2S3", "space_group": "I4_1/amd", "property": "point defect", "of": {"defect": "Ti on Al's site", "site": ["Al", "16h", 0, 0.0204, 0.6683]}, "method": {"name": "r²SCAN supercell at one k-point, searched from several starting structures in PBEsol, corrected for its size, and set against HSE06's band edges", "program": "VASP 6.6.1, with our DFT code for the band edges and the permittivity, and pydefect 0.10.1 for the correction"}, "notes": ["Where Ti has a partly filled d or f shell, its levels are less sure, since r²SCAN misplaces such a shell.", "The remaining notes are on the crystal's structure and ground state.", "The gap in r²SCAN is typically 20 to 30% too narrow, by our tests."], "caution": "Some of these results are doubtful; see the notes after them.", "structure": {"origin_choice": 2, "cell": {"a": 7.049, "c": 29.966}, "sites": [["Al", "8c", 0, 0, 0], ["Al", "8e", 0, 0.25, 0.2047], ["Al", "16h", 0, 0.0204, 0.6683], ["S", "16h", 0, 0.0072, 0.7496], ["S", "16h", 0, 0.013, 0.078], ["S", "16h", 0, 0.0192, 0.4131]], "relaxed_in": "r²SCAN", "starting_structure": "a calculated one from the Materials Project"}, "values": {"host_band_gap_eV": 2.59, "stable_charges": [1, 0, -1], "transition_levels": [{"charges": "+1/0", "above_valence_band_eV": 1.28, "below_conduction_band_eV": 1.3}, {"charges": "0/-1", "above_valence_band_eV": 2.51, "below_conduction_band_eV": 0.08}], "formation_energy_with_fermi_level_at_valence_band_top_eV": {"+1": -0.79, "0": 0.49, "-1": 3.0}, "formation_energy_with_fermi_level_in_mid_gap_eV": 0.49, "growth_for_these_energies": {"favours_the_defect": "most", "chemical_potentials_from_elements_at_0_K_eV": {"Ti": -2.92, "Al": -1.93}, "in_equilibrium_with": ["solid Ti₂S₃ (structure by analogy)"]}, "unpaired_electrons": {"+1": 0, "0": 1, "-1": 2}, "capture_of_a_carrier": {"charge_before": 1, "captures": "electron", "zero_phonon_line_eV": 1.3, "relaxation_energy_eV": 0.38, "mean_phonon_energy_meV": 45, "huang_rhys_factor": 8.4, "classical_barrier_to_nonradiative_capture_eV": 0.56, "emission_peak_if_radiative_eV": 0.92, "emission_width_at_300_K_eV": 0.37}}, "ground_state": {"method": "r²SCAN", "program": "our DFT code", "energy_above_hull_meV_per_atom": 0, "magnetic_order": "none"}, "notes_on_the_results": {"notes": ["Charges from +1 to −3 were calculated, in a supercell of 80 atoms whose images lie 10.0 Å apart. There, at one mean-value k-point, away from Γ, VASP relaxed 22 defect structures with PBEsol, and then, with r²SCAN, the best at each charge that the defect held. A relaxation stops, often at its first step in the second functional, once it is predicted to gain under 4 meV more in the first or 8 meV in the second, and that gain is counted. One that runs out of steps may have up to 50 meV left. The size correction (after Kumagai and Oba) uses a static permittivity of 10.2 to 10.7 by axis. Of three sites it is on the one that is lowest at a charge of +1, by 0.10 and 0.65 eV in PBEsol. Its other charges were started only there, and on another site its levels may differ.", "Aligned by the mean electrostatic potential, HSE06's valence-band top lies 0.46 eV below r²SCAN's, and its conduction-band bottom 0.05 eV above r²SCAN's, whose gap is 2.07 eV with the supercell's settings. Unless it is said below, a deep level stays put while those edges move, so its depth changes by that edge's shift.", "At a charge of +1, it has 6 S at 2.30 to 2.62 Å, where Al had 6 S at 2.33 to 2.51 Å. At a charge of 0, with one unpaired electron and 90% of the atoms' spin on one Ti, it has 6 S at 2.41 to 2.59 Å, where Al had 6 S at 2.33 to 2.51 Å. At a charge of −1, with two unpaired electrons and 87% of the atoms' spin on one Ti, it has 6 S at 2.47 to 2.57 Å, where Al had 6 S at 2.33 to 2.51 Å.", "At a charge of +1 the defect can capture an electron from the conduction-band bottom, which frees 1.30 eV. The atoms then move, by 1.4 amu^½ Å in mass-weighted distance, and give 0.38 eV to phonons, so the emission peaks at 0.92 eV. Of that relaxation, 0.13 eV is the correction for the cell's size, mostly for the ions' polarisation beyond it. The motion and its forces are only those within the cell. By the forces that set off that motion, the phonons' mean energy is 45 meV, and so the Huang–Rhys factor is 8.4. That makes the band 0.31 eV wide at half its height in the cold, and 0.37 eV at 300 K. The two states' parabolas cross 0.56 eV up, which is the classical barrier to capture without light. Any error in HSE06's gap passes into these energies. Stiff modes rule the phonons' mean energy, so the Huang–Rhys factor is a lower bound. In our tests in GaN, this method's emission peaks were 0.15 to 0.9 eV too low.", "With the Fermi level at the valence-band top, the formation energy is 10.15 eV at a charge of −3. By these runs that charge is never stable, and in a larger cell the defect may not keep it.", "With the Fermi level less than 0.79 eV above the valence-band top its energy is below zero, so it would form until it had pushed the Fermi level back.", "The level (0/−1) lies so near the conduction-band bottom that the charge −1 may not be stable. Each charge's spin was chosen at a k-point that splits degenerate levels, and in PBEsol unless another came close there, so a higher one may be the true one. Only the nearest neighbours are listed, so longer bonds may be left out. HSE06 often makes so wide a gap too narrow, by a few tenths of an eV or, in the widest, by over 2 eV, so levels may lie further from one edge or both than is given, and one just inside the true gap may be missed. The edges' error also passes into the formation energies of charged states, and of those with a shallow or localised carrier."], "on_the_method": {"known_error": "Twenty donors' levels were 0.15 eV from measured ones on average, but the seven deeper than 0.1 eV were 0.4 off and the worst 1.4; formation energies were 0.5 eV off for Schottky and Frenkel pairs, nearly all in halides, and a like calculation of neutral oxygen vacancies was 0.8 eV off."}}, "run_times": {"this_property": ["Our DFT code, r²SCAN single point (40 atoms, 25 k-points): 17 s on 4 vCPUs (AMD EPYC).", "Our DFT code, HSE06 single point with band energies (40 atoms, 25 k-points, bands at 1 k-point): 2.5 min on 32 vCPUs (AMD EPYC).", "Our DFT code, r²SCAN single point with band energies (40 atoms, 25 k-points, bands at 4 k-points): 9 s on 16 vCPUs (AMD EPYC).", "Our DFT code, r²SCAN DFPT Γ-point phonons, permittivity and Born charges with their ground state (40 atoms, 25 k-points, further k-points of its own for the field's response): 2.0 min on 16 vCPUs (AMD EPYC).", "pydefect, finite-size charge corrections, 24 runs: 2 to 3 s each on 4 vCPUs, summing to 52 s.", "Its runs, timed or not, include those on the perfect crystal, and any on an element, but not those behind its hull of competing phases."]}}